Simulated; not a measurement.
{"formula": "CdGaPS", "space_group": "R3m", "property": "electronic permittivity and Born charges", "method": {"name": "HSE06 perturbation theory, with the ions held, on the structure from r²SCAN", "program": "dft", "known_error": "In our tests of HSE06 on 19 crystals without moments, the electronic permittivity was typically 2% from the measured one, and at worst 35% too low."}, "notes": ["Those differ slightly, which adds to the error of any difference between the runs, and can by itself fail a check.", "The indices and the reflectance, at normal incidence, hold well below the gap and above the vibrations, and the polarisability is by Clausius and Mossotti's relation. A single permittivity is a mean over directions, and the single index and the reflectance follow from the mean electronic permittivity. The principal indices are listed lowest first, and the birefringence is their spread.", "Tensors have x along a and y in the plane of a and b, and a Born tensor is that of the atom at its site's listed position, with a row for each direction of the field.", "The structure's stability wasn't tested in HSE06.", "The remaining notes are on the crystal's structure and ground state.", "The gap in r²SCAN is typically 20 to 30% too narrow, by our tests."], "caution": "Some of these results are doubtful; see the notes after them.", "structure": {"cell": {"a": 3.949, "c": 19.997}, "sites": [["Cd", "3a", 0, 0, 0], ["Ga", "3a", 0, 0, 0.4949], ["P", "3a", 0, 0, 0.1261], ["S", "3a", 0, 0, 0.6112]], "relaxed_in": "r²SCAN", "starting_structure": "a calculated one, made by putting other elements into a structure from the Materials Project or the Crystallography Open Database and relaxing it with the learned potential PET-OMat"}, "values": {"electronic_permittivity": 7.06, "refractive_index": 2.66, "principal_refractive_indices": [2.641, 2.665, 2.665], "birefringence": 0.024, "reflectance_below_the_gap": 0.205, "electronic_polarisability_Å3_per_formula_unit": 14.4, "electronic_permittivity_tensor": [[7.1, 0, 0], [0, 7.1, 0], [0, 0, 6.98]], "born_charges_e": [{"site": "Cd", "mean": 2.07, "tensor": [[1.97, 0, 0], [0, 1.97, 0], [0, 0, 2.27]]}, {"site": "Ga", "mean": 2.46, "tensor": [[2.47, 0, 0], [0, 2.47, 0], [0, 0, 2.44]]}, {"site": "P", "mean": -2.13, "tensor": [[-2.42, 0, 0], [0, -2.42, 0], [0, 0, -1.56]]}, {"site": "S", "mean": -2.4, "tensor": [[-2.02, 0, 0], [0, -2.02, 0], [0, 0, -3.15]]}]}, "ground_state": {"method": "r²SCAN", "program": "dft", "energy_above_hull_meV_per_atom": 39, "magnetic_order": "none"}, "notes_on_the_results": {"notes": ["The field's k-mesh was a little too coarse. So HSE06's response is corrected by two thirds of the change that r²SCAN shows from that mesh to a converged one, since HSE06's electronic permittivity changed by about that share in our tests. Uncorrected, the mean electronic permittivity is 6.96."]}, "run_times": {"this_property": ["HSE06 single point (4 atoms, 49 k-points): 7 s on 16 vCPUs (AMD EPYC).", "HSE06 DFPT permittivity and Born charges with their ground state, 2 runs (4 atoms): 95 s (49 k-points) and 4.6 min (196 k-points) on 16 vCPUs (AMD EPYC).", "r²SCAN DFPT permittivity and Born charges with their ground state (4 atoms, 196 k-points): 58 s on 4 vCPUs (AMD EPYC).", "r²SCAN DFPT permittivity and Born charges with their ground state (4 atoms, 196 k-points, 784-point k-mesh for the density and further k-points of its own for the field's response): 74 s on 4 vCPUs (AMD EPYC).", "Together these used 1.8 vCPU-hours."]}}